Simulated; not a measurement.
{"formula": "Ba2AgCuTe2F2", "space_group": "P-4m2", "property": "refractive index and optical absorption", "method": {"name": "r²SCAN by independent particles, moved to HSE06's gap, without excitons, local fields, phonons or spin–orbit coupling", "program": "dft", "known_error": "In our tests on 54 crystals with direct gaps over 1.2 eV, it missed the refractive index measured below the gap by 3% on average, while Abbe numbers were about a quarter too high, and absorption near the edge was often only half the measured."}, "notes": ["If p, d or f levels of Te form a band edge, spin–orbit coupling mixes them, which can brighten a weak or forbidden transition, though not one that parity forbids, and can shrink the spread between polarisations.", "The onsets share the error of HSE06's gap. In our tests on 80 compounds of Cu or Ag, HSE06 missed the measured gap by 0.35 eV on average, and was usually too narrow.", "The remaining notes are on the crystal's structure and ground state.", "r²SCAN puts Cu's and Ag's filled d levels too high, so such a compound's gap is typically 0.6 to 1.1 eV too narrow, and can close.", "With spin–orbit coupling a gap in r²SCAN is usually too narrow, so it needn't be nearer the real one than the gap without."], "caution": "Some of these results are doubtful; see the notes after them.", "values": {"refractive_index_at_long_wavelengths": 2.43, "electronic_permittivity": 5.91, "refractive_index_at_589_nm": 2.62, "refractive_index_at_589_nm_by_polarisation": {"across c": 2.69, "along c": 2.5}, "birefringence_at_long_wavelengths": 0.119, "birefringence_at_589_nm": 0.185, "abbe_number": null, "onset_of_direct_absorption_at_1_per_μm_eV": 2.81, "onset_above_band_gap_eV": 0.43, "onset_of_direct_absorption_at_10_per_μm_eV": 3.32, "direct_absorption_at_589_nm_per_μm": 0, "efficiency_of_an_ideal_solar_cell_0.5_μm_thick_by_direct_absorption_percent": 8.8}, "structure": {"cell": {"a": 4.499, "c": 9.533}, "sites": [["Ag", "1a", 0, 0, 0], ["Ba", "2g", 0, 0.5, 0.3493], ["Cu", "1b", 0.5, 0.5, 0], ["Te", "2g", 0, 0.5, 0.826], ["F", "1c", 0.5, 0.5, 0.5], ["F", "1d", 0, 0, 0.5]], "relaxed_in": "r²SCAN", "starting_structure": "a calculated one from the Open Quantum Materials Database"}, "ground_state": {"method": "r²SCAN", "program": "dft", "energy_above_hull_meV_per_atom": 22, "magnetic_order": "none"}, "notes_on_the_results": {"notes": ["Every transition is moved up by 0.61 eV, which makes the least direct gap 2.38 eV, as in HSE06. That is also its band gap.", "The transition across r²SCAN's least direct gap, at Γ, is weak: its Kane energy 2|p|²/m is 0.29 eV, as a mean over polarisations (0.44 across c and 0.00 along c). That is summed over the 2 transitions within about 0.03 eV of the lowest. The first transition at that point whose mean Kane energy is 1 eV or more lies 0.42 eV higher.", "Direct absorption that is under 1 per μm, but can still matter in a thick piece, begins at the least direct gap of 2.38 eV.", "Some polarisation reaches 1 per μm at 2.77 eV, and at 3.49 eV all of them do, a spread of 0.72 eV. By axis, it is first reached at 2.77 eV across c and 3.49 eV along c.", "Up to 9 eV, the mean ε₂, smoothed by 0.1 eV, has peaks of 9.4 at 4.3 eV and 9.3 at 5.5 eV.", "The mean index rises by 0.1929 from 656 to 486 nm, for an Abbe number of 8.4, which doesn't count, since the crystal absorbs at or near those wavelengths.", "Sunlight (AM1.5G) offers 7.8 mA/cm² above the band gap of 2.38 eV, of which a film 500 nm thick on a mirror, with no reflection at its front, absorbs 4.6. With only the radiative loss of a perfect absorber with that gap, a film's efficiency would be 8.8%.", "Spin–orbit coupling, which is left out, narrows the least direct gap by 0.23 eV, and may move the onsets by as much."]}, "run_times": {"this_property": ["HSE06 single point with band energies (8 atoms, 75 k-points, bands at 1 k-point): 18 s on 16 vCPUs (AMD EPYC).", "r²SCAN single point with independent-particle optics (8 atoms, 100 k-points, 50-point k-mesh for the optics, 98 bands, k·p interpolation between the k-points): 39 s on 4 vCPUs (AMD EPYC).", "r²SCAN single point with independent-particle optics (8 atoms, 100 k-points, 1 k-point for the optics, 25 empty bands): 16 s on 4 vCPUs (AMD EPYC).", "Together these used 8.5 vCPU-minutes."]}}